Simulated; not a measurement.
{"formula": "Cs2HgBe2I6", "space_group": "P-1", "property": "orbital make-up of the electronic states", "method": {"name": "r²SCAN+rVV10, with Löwdin's projections of the states", "program": "our DFT code", "known_error": "In our tests on 61 crystals, our DFT code and VASP agreed within 0.05 eV on a centre and 1 point on a share nine times in ten, but another choice of orbitals often changes a share by 10 to 60% of itself, and typically moves a centre by 0.1 eV, or by 0.3 for an early metal's d and 0.7 for a metal's p."}, "notes": ["Our DFT code projects the states on free atoms' orbitals, made orthogonal by Löwdin's method, and our own script averages over energy, so counts and shares are approximate.", "A shell's centre is the mean energy of the middle 80% of its filled states, over all its element's atoms, and its marks are the means around their 10% and 90% points. Its count includes its share of the bonds, so a formally empty shell has one too.", "Energies are from the valence-band top, and states are counted down to −17 eV. A shell may have gaps between its marks, so its centre is a mean and needn't be a level. Weight in a distant band can pull a mark far out, and the centre too.", "The shares of the highest filled and the lowest empty state are means over any states that are degenerate with them. Those within 0.3 eV can differ, since a flatter band nearby can outweigh that state.", "The empty d shell of Cs isn't projected on, so the other atoms' shares take in part of that weight.", "These states are calculated without spin–orbit coupling, which would split Cs 5p, Hg 5d and I 5p.", "The remaining notes are on the crystal's structure and ground state.", "The gap of a halide in r²SCAN+rVV10 is typically 25 to 35% too narrow, by our tests.", "With spin–orbit coupling a gap in r²SCAN+rVV10 is usually too narrow, so it needn't be nearer the real one than the gap without."], "caution": "Some of these results are doubtful; see the notes after them.", "values": {"filled_shells": {"Cs 5p": {"electrons_per_atom": 6.0, "centre_eV": -7.69, "lower_mark_eV": -7.7, "upper_mark_eV": -7.6}, "Hg 5d": {"electrons_per_atom": 10.0, "centre_eV": -4.72, "lower_mark_eV": -4.8, "upper_mark_eV": -4.6}, "I 5p": {"electrons_per_atom": 5.3, "centre_eV": -1.63, "lower_mark_eV": -3.6, "upper_mark_eV": -0.6}}, "shares_within_0.3_eV_of_the_valence_band_top_percent": {"I 5p": 64, "the rest": 36}, "shares_within_0.3_eV_of_the_conduction_band_bottom_percent": {"I 5p": 7, "the rest": 93}, "shares_of_the_highest_filled_state_percent": {"I 5p": 69, "the rest": 31}, "shares_of_the_lowest_empty_state_percent": {"I 5p": 10, "the rest": 90}}, "structure": {"cell": {"a": 6.644, "b": 7.686, "c": 10.106, "alpha": 115.58, "beta": 79.61, "gamma": 90.41}, "sites": [["Cs", "2i", 0.209, 0.2345, 0.7487], ["Hg", "1a", 0, 0, 0], ["Be", "2i", 0.1672, 0.3585, 0.3542], ["I", "2i", 0.3116, 0.4394, 0.1576], ["I", "2i", 0.2138, 0.6202, 0.5987], ["I", "2i", 0.2803, 0.0471, 0.3212]], "relaxed_in": "r²SCAN+rVV10", "starting_structure": "a calculated one from the Alexandria database"}, "ground_state": {"method": "r²SCAN+rVV10", "program": "our DFT code", "energy_above_hull_meV_per_atom": 61, "magnetic_order": "none"}, "notes_on_the_results": {"notes": ["The highest energy at which Cs 5p holds most of the states is −7.55 eV, and the next band begins 2.70 eV above that.", "The rest of the states lies in shells that aren't named, such as most elements' outer s, or in no orbital, as between the atoms. At the conduction-band bottom it is so large that the named shells are a poor description. Most metals' empty p shells aren't projected on, so their neighbours' counts and shares take in part of that weight.", "The remaining notes are on the crystal's structure and ground state.", "The crystal's relaxation moved far from the starting structure."]}, "run_times": {"this_property": ["Our DFT code, r²SCAN+rVV10 single point with density of states (11 atoms, 48 k-points, 504-point k-mesh for the density of states): 72 s on 16 vCPUs (Intel Xeon)."]}}